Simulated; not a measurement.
{"formula": "MnFe2Pd5", "space_group": "Pbam", "property": "orbital make-up of the electronic states", "method": {"name": "r²SCAN, with Löwdin's projections of the states", "program": "our DFT code", "known_error": "In our tests on 61 crystals, our DFT code and VASP agreed within 0.05 eV on a centre and 1 point on a share nine times in ten, but another choice of orbitals often changes a share by 10 to 60% of itself, and typically moves a centre by 0.1 eV, or by 0.3 for an early metal's d and 0.7 for a metal's p."}, "notes": ["Our DFT code projects the states on free atoms' orbitals, made orthogonal by Löwdin's method, and our own script averages over energy, so counts and shares are approximate.", "A shell's centre is the mean energy of the middle 80% of its filled states, over all its element's atoms, and its marks are the means around their 10% and 90% points. Its count includes its share of the bonds, so a formally empty shell has one too.", "Energies are from the Fermi level, and states are counted down to −12 eV. A shell may have gaps between its marks, so its centre is a mean and needn't be a level. Weight in a distant band can pull a mark far out, and the centre too.", "Densities of states are of both spins, and are converged to about 5%, except beside narrow peaks and in dips. Those at the Fermi level are averaged over about 0.1 eV, so beside a steep edge they take in its tail.", "The rest of the states lies in shells that aren't named, such as most elements' outer s, or in no orbital, as between the atoms. Most metals' empty p shells aren't projected on, so their neighbours' counts and shares take in part of that weight.", "The remaining notes are on the crystal's structure and ground state.", "r²SCAN puts the magnetic metals Cr, Fe and Co too low in energy beside many of their compounds, so one that has been made can seem unstable, most of all where that element is among its competing phases.", "A non-collinear magnetic order, of which none was calculated, may be lower.", "r²SCAN can give a metal moments that are too large, or that the real one lacks, and can choose the wrong order."], "caution": "The crystal's structure or ground state is in some doubt; see the notes after the results.", "structure": {"cell": {"a": 5.384, "b": 10.66, "c": 4.018}, "sites": [["Mn", "2a", 0, 0, 0], ["Fe", "4h", 0.2013, 0.3652, 0.5], ["Pd", "2c", 0, 0.5, 0], ["Pd", "4g", 0.0582, 0.7567, 0], ["Pd", "4h", 0.209, 0.115, 0.5]], "relaxed_in": "r²SCAN", "starting_structure": "a calculated one from the Alexandria database"}, "values": {"filled_shells": {"Mn 3d": {"electrons_per_atom": 5.4, "centre_eV": -3.3, "lower_mark_eV": -5.1, "upper_mark_eV": -1.4}, "Fe 3d": {"electrons_per_atom": 6.4, "centre_eV": -3.86, "lower_mark_eV": -5.5, "upper_mark_eV": -1.0}, "Pd 4d": {"electrons_per_atom": 9.4, "centre_eV": -3.21, "lower_mark_eV": -5.2, "upper_mark_eV": -1.3}}, "states_at_the_fermi_level_per_eV_per_atom": 0.4, "mean_states_per_eV_per_atom_in_ranges_from_the_fermi_level": {"−1.5 to 0 eV": 0.76, "−0.3 to 0 eV": 0.45, "0 to 0.3 eV": 0.43, "0 to 1.5 eV": 0.84}, "shares_at_the_fermi_level_percent": {"Fe 3d": 51, "Pd 4d": 23, "Mn 3d": 4, "the rest": 22}, "states_at_the_fermi_level_per_eV_per_atom_of_its_element": {"Mn 3d": 0.13, "Fe 3d": 0.8, "Pd 4d": 0.14}}, "ground_state": {"method": "r²SCAN", "program": "our DFT code", "energy_above_hull_meV_per_atom": 37, "magnetic_order": "antiferromagnetic"}, "notes_on_the_results": {"notes": ["Within 1.5 eV of the Fermi level the density of states, per eV and atom and averaged over about 0.1 eV, is highest (1.53) at +0.65 eV. It stays above half of that from +0.38 to +0.97 eV. Within 1.5 eV of the Fermi level it is lowest (0.35) at +0.10 eV.", "The remaining notes are on the crystal's structure and ground state.", "In its magnetic order, a distortion shifts atoms by up to 0.02 Å, which is averaged out in the structure that is given."]}, "run_times": {"this_property": ["Our DFT code, r²SCAN single point with density of states (32 atoms, 140 k-points, 672-point k-mesh for the density of states, spin-polarised): 10 min on 16 vCPUs (Intel Xeon)."]}}